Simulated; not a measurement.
{"formula": "NaCaScBr6", "space_group": "P-31c", "property": "Bader charges", "method": {"name": "r²SCAN+rVV10, with Bader's analysis of the density", "program": "our DFT code", "known_error": "In our tests on over 100 crystals, our DFT code's and VASP's mean charges of an element differed by 0.01 e in the median, and by about 0.3 e at most, in perchlorates, where our DFT code's match a calculation with all the electrons."}, "notes": ["A Bader charge is not an oxidation state: in a salt it's usually smaller, and in an alloy it also counts how the atoms share the space.", "Our own script averages the atoms' charges, and gives any maximum of the density on a bond between two like atoms of a non-metal or metalloid to those atoms.", "The remaining notes are on the crystal's structure and ground state.", "The gap of a halide in r²SCAN+rVV10 is typically 25 to 35% too narrow, by our tests."], "values": {"mean_charges_e": {"Na": 0.88, "Ca": 1.56, "Sc": 1.94, "Br": -0.73}, "mean_basin_volumes_Å3": {"Na": 9.9, "Ca": 13.6, "Sc": 10.3, "Br": 39.5}}, "structure": {"cell": {"a": 7.04, "c": 12.665}, "sites": [["Na", "2b", 0, 0, 0], ["Ca", "2c", "1/3", "2/3", 0.25], ["Sc", "2d", "2/3", "1/3", 0.25], ["Br", "12i", 0.0238, 0.3628, 0.6281]], "relaxed_in": "r²SCAN+rVV10", "starting_structure": "a calculated one from the Alexandria database"}, "ground_state": {"method": "r²SCAN+rVV10", "program": "our DFT code", "energy_above_hull_meV_per_atom": 8, "magnetic_order": "none"}, "run_times": {"this_property": ["Our DFT code, r²SCAN+rVV10 single point with Bader charges (18 atoms, 75 k-points): 40 s on 4 vCPUs (Intel Xeon)."]}}